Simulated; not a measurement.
{"formula": "IrAl", "space_group": "Pm-3m", "property": "orbital make-up of the electronic states", "method": {"name": "r²SCAN, with Löwdin's projections of the states", "program": "our DFT code", "known_error": "In our tests on 61 crystals, our DFT code and VASP agreed within 0.05 eV on a centre and 1 point on a share nine times in ten, but another choice of orbitals often changes a share by 10 to 60% of itself, and typically moves a centre by 0.1 eV, or by 0.3 for an early metal's d and 0.7 for a metal's p."}, "notes": ["Our DFT code projects the states on free atoms' orbitals, made orthogonal by Löwdin's method, and our own script averages over energy, so counts and shares are approximate.", "A shell's centre is the mean energy of the middle 80% of its filled states, over all its element's atoms, and its marks are the means around their 10% and 90% points. Its count includes its share of the bonds, so a formally empty shell has one too.", "Energies are from the Fermi level, and states are counted down to −12 eV, or −17 for Al 3p. A shell may have gaps between its marks, so its centre is a mean and needn't be a level. Weight in a distant band can pull a mark far out, and the centre too.", "Densities of states are of both spins, and are converged to about 5%, except beside narrow peaks and in dips. Those at the Fermi level are averaged over about 0.1 eV, so beside a steep edge they take in its tail.", "The rest of the states lies in shells that aren't named, such as most elements' outer s, or in no orbital, as between the atoms. Most metals' empty p shells aren't projected on, so their neighbours' counts and shares take in part of that weight.", "These states are calculated without spin–orbit coupling, which would split Ir 5d."], "structure": {"cell": {"a": 2.993}, "sites": [["Ir", "1a", 0, 0, 0], ["Al", "1b", 0.5, 0.5, 0.5]], "relaxed_in": "r²SCAN", "starting_structure": "a calculated one from the Materials Project"}, "values": {"filled_shells": {"Ir 5d": {"electrons_per_atom": 8.2, "centre_eV": -4.29, "lower_mark_eV": -7.1, "upper_mark_eV": -2.3}, "Al 3p": {"electrons_per_atom": 2.1, "centre_eV": -5.85, "lower_mark_eV": -9.7, "upper_mark_eV": -2.4}}, "states_at_the_fermi_level_per_eV_per_atom": 0.18, "mean_states_per_eV_per_atom_in_ranges_from_the_fermi_level": {"−1.5 to 0 eV": 0.12, "−0.3 to 0 eV": 0.13, "0 to 0.3 eV": 0.46, "0 to 1.5 eV": 0.45}, "shares_at_the_fermi_level_percent": {"Ir 5d": 75, "Al 3p": 17, "the rest": 8}, "states_at_the_fermi_level_per_eV_per_atom_of_its_element": {"Ir 5d": 0.28, "Al 3p": 0.063}}, "ground_state": {"method": "r²SCAN", "program": "our DFT code", "energy_above_hull_meV_per_atom": 0, "magnetic_order": "none"}, "notes_on_the_results": {"notes": ["Within 1.5 eV of the Fermi level the density of states, per eV and atom and averaged over about 0.1 eV, is highest (0.89) at +0.30 eV. It stays above half of that from +0.18 to +0.78 eV. Within 1.5 eV of the Fermi level it is lowest (0.073) at −0.35 eV."]}, "run_times": {"this_property": ["Our DFT code, r²SCAN single point with density of states (2 atoms, 12×12×12 k-mesh, 22×22×22 k-mesh for the density of states): 4 s on 4 vCPUs (Intel Xeon)."]}}